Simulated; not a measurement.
{"formula": "YNb(PO4)2(SO4)", "space_group": "Cc", "property": "relaxed structure and formation energy", "method": {"name": "r²SCAN", "program": "dft", "known_error": "On oxides and halides in our tests, it missed measured formation enthalpies by 0.07 eV per atom and volumes by 1% on average. Its competing phases and elements may have used any of our builds. Put on one zero, their energies agreed within 0.13 meV per atom in nine of ten, but about one magnetic run in fifty ended in another state."}, "notes": ["The hull is built from a list of measured and predicted phases of these elements, in the same method. Most of those were relaxed by a learned potential and then loosely by DFT, which in a few left the potential's cell as it was.", "In our tests the cohesive energies of 22 transition metals missed by 0.4 eV per atom on average, and a compound carries its elements' errors in proportion.", "A label such as P1 counts that element's sites, in the structure's order.", "Our list of phases has no other structure of this formula, so none was compared.", "The relaxed crystal is itself among the listed phases, one from the Materials Project.", "The gap in r²SCAN is typically 20 to 30% too narrow, by our tests."], "values": {"formation_energy_eV_per_atom": -2.546, "energy_above_hull_meV_per_atom": 42, "cohesive_energy_eV_per_atom": 5.74, "band_gap_eV": 2.96, "gap_is_direct": true, "least_direct_gap_eV": 2.96, "density_g_per_cm3": 2.95, "volume_Å3_per_atom": 15.48, "magnetic_order": "none", "dimensions_of_bonding": 3, "is_polar": true, "nearest_neighbours_Å": {"S–O": 1.45, "P–O": 1.48, "Nb–O": 1.9, "Y–O": 2.17}, "neighbours": {"Y": "6 O at 2.17 to 2.25 Å [YO₆ octahedron, angles 80 to 108°]", "Nb": "6 O at 1.90 to 2.17 Å [NbO₆ octahedron, uneven bonds, angles 85 to 96°]", "P1 and P2": "4 O at 1.48 to 1.58 Å", "S": "4 O (2 at 1.45, 1 at 1.49 and 1 at 1.50 Å)", "O1, O2, O11 and O12": "1 P at 1.48 to 1.50 Å and 1 Y at 2.17 to 2.21 Å", "O3, O5, O6 and O10": "1 P at 1.58 Å and 1 Nb at 1.90 to 1.96 Å (P–O–Nb 144 to 158°)", "O4 and O9": "1 S at 1.45 Å and 1 Y at 2.25 Å", "O7 and O8": "1 S at 1.49 to 1.50 Å and 1 Nb at 2.07 to 2.17 Å (S–O–Nb 147 to 149°)"}, "lowest_mixture_of_other_formulas": [{"formula": "YNb3(PO4)6", "space_group": "R3", "share_of_atoms": 0.667, "formation_energy_eV_per_atom": -2.721, "structure_is_by_analogy": true}, {"formula": "Y2(SO4)3", "space_group": "Pbcn", "share_of_atoms": 0.333, "formation_energy_eV_per_atom": -2.321, "structure_is_from": "the Materials Project"}], "energy_above_that_mixture_meV_per_atom": 42}, "structure": {"cell": {"a": 15.516, "b": 8.941, "c": 9.257, "beta": 124.94}, "sites": [["Y", "4a", -0.0037, 0.2493, -0.0095], ["Nb", "4a", 0.217, 0.2614, 0.6495], ["P", "4a", 0.1259, 0.4718, 0.8345], ["P", "4a", 0.4655, 0.3673, 0.8286], ["S", "4a", 0.2442, 0.0814, 0.3399], ["O", "4a", 0.0509, 0.4373, 0.1764], ["O", "4a", 0.0769, 0.3584, 0.8848], ["O", "4a", 0.0673, 0.2112, 0.4883], ["O", "4a", 0.1588, 0.1605, 0.1888], ["O", "4a", 0.2013, 0.4218, 0.4962], ["O", "4a", 0.2013, 0.3873, 0.798], ["O", "4a", 0.2312, 0.0834, 0.8046], ["O", "4a", 0.2432, 0.106, 0.498], ["O", "4a", 0.3437, 0.1262, 0.3714], ["O", "4a", 0.3686, 0.2798, 0.8005], ["O", "4a", 0.4606, 0.4735, 0.3739], ["O", "4a", 0.4617, 0.3515, 0.6648]], "relaxed_in": "r²SCAN", "before_relaxation": {"source": "a calculated one from the Materials Project", "space_group": "Cc", "cell": {"a": 15.776, "b": 9.088, "c": 9.385, "beta": 125.04}, "sites": [["Y", "4a", 0, 0.2473, 0], ["Nb", "4a", 0.2155, 0.2616, 0.6546], ["P", "4a", 0.1203, 0.4672, 0.8349], ["P", "4a", 0.4654, 0.3744, 0.8317], ["S", "4a", 0.2498, 0.0876, 0.3353], ["O", "4a", 0.0537, 0.4399, 0.1759], ["O", "4a", 0.0636, 0.3571, 0.8705], ["O", "4a", 0.0674, 0.1991, 0.4965], ["O", "4a", 0.1614, 0.1542, 0.1782], ["O", "4a", 0.1907, 0.429, 0.5004], ["O", "4a", 0.1984, 0.3768, 0.8095], ["O", "4a", 0.2454, 0.0777, 0.8081], ["O", "4a", 0.2481, 0.1144, 0.4901], ["O", "4a", 0.3454, 0.14, 0.3607], ["O", "4a", 0.3673, 0.2912, 0.8001], ["O", "4a", 0.4584, 0.4668, 0.3701], ["O", "4a", 0.466, 0.3513, 0.6738]]}}, "notes_on_the_results": {"notes": ["DFT reaches this structure both by itself and after a learned potential has taken the relaxation's first steps. No distortion of lower symmetry was looked for, except any that an order of spins or orbitals brings, so the crystal may be unstable against one.", "Through its 6 O, Y shares corners with 4 P and 2 S. Through its 6 O, Nb shares corners with 4 P and 2 S. Through its 4 O, each P shares corners with 2 Y and 2 Nb. Through its 4 O, S shares corners with 2 Y and 2 Nb.", "The formation energy is relative to hcp Y (ferromagnetic in r²SCAN, unlike the real metal; the moments lower that metal by about 40 meV per Y atom), bcc Nb, black P (measured enthalpies usually start from red P or else from white P, which lies higher), orthorhombic S₈ and O₂ molecules.", "No moments survive from a start with parallel spins.", "The band gap is direct, at the zone-boundary point k = (1, 0, 0). Here k is in the reciprocal axes of the conventional cell."]}, "run_times": {"relaxation_and_ground_state": ["The learned potential PET-MAD, first guess at the structure, which DFT may not use (34 atoms): 22 s on 4 vCPUs (AMD EPYC).", "r²SCAN single point, 2 runs (34 atoms, spin-polarised): 17 s (16 k-points) and 18 s (24 k-points) on 16 vCPUs (AMD EPYC).", "r²SCAN relaxation, 2 runs (34 atoms, 7 steps): 18 s (16 k-points) and 24 s (24 k-points) on 16 vCPUs (AMD EPYC).", "r²SCAN relaxation (34 atoms, 24 k-points, 9 steps): 32 s on 16 vCPUs (AMD EPYC).", "r²SCAN single point (34 atoms, 72 k-points): 15 s on 16 vCPUs (AMD EPYC).", "r²SCAN single point with band energies, 2 runs (34 atoms, 24 k-points): 22 s (bands at 21 k-points) and 29 s (bands at 65 k-points) on 16 vCPUs (AMD EPYC).", "Together these used 48 vCPU-minutes."]}}